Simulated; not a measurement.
{"formula": "MnCo2Al3", "space_group": "P4/mmm", "property": "magnetic ground state among collinear orders", "method": {"name": "r²SCAN", "program": "dft", "known_error": "On metals of V to Ni other than oxides and halides in our tests, it told rightly whether a magnet has a net moment or is an antiferromagnet in 82 of 96, made strong magnets' net moments 14% too large on average, and gave moments to 13 of 22 that have no magnetic order. Its competing phases and elements may have used one too. Put on one zero, their energies agreed within 0.13 meV per atom in nine of ten, but about one magnetic run in fifty ended in another state."}, "notes": ["The moments are spins alone, and a site's is that within a sphere whose radius is about 0.4 of its atom's shortest bond.", "r²SCAN puts the magnetic metals Cr, Fe and Co too low in energy beside many of their compounds, so one that has been made can seem unstable, most of all where that element is among its competing phases.", "r²SCAN can give a metal moments that are too large, or that the real one lacks, and can choose the wrong order."], "caution": "Some of these results are doubtful; see the notes after them.", "structure": {"cell": {"a": 2.865, "c": 8.795}, "sites": [["Mn", "1a", 0, 0, 0], ["Co", "2g", 0, 0, 0.3399], ["Al", "1d", 0.5, 0.5, 0.5], ["Al", "2h", 0.5, 0.5, 0.1857]], "relaxed_in": "r²SCAN", "starting_structure": "a calculated one from the Alexandria database"}, "values": {"magnetic_order": "antiferromagnetic", "kind_of_order_is_decided_in_this_method": true, "net_moment_μB_per_formula_unit": 0.0, "site_moments_μB": {"Mn": [2.78, -2.78], "Co": [0.69, -0.69]}, "list_of_orders": [{"order": "the ground state's order (spins opposed in none of the Mn–Mn pairs at 2.87 Å and all at 8.79 Å)", "energy_meV_per_magnetic_atom": -50}, {"order": "parallel spins", "energy_meV_per_magnetic_atom": 0}, {"order": "spins opposed in all of the Mn–Mn pairs at 2.87 Å and none at 8.79 Å", "energy_meV_per_magnetic_atom": 18.2}, {"order": "spins opposed in half of the Mn–Mn pairs at 2.87 Å and all at 8.79 Å", "energy_meV_per_magnetic_atom": 31}]}, "ground_state": {"method": "r²SCAN", "program": "dft", "energy_above_hull_meV_per_atom": 15}, "notes_on_the_results": {"notes": ["By their coarse meshes of k-points, the list's energies can be several meV off.", "Spins are opposed in all of the Co–Co pairs at 2.82 Å and in none at 2.87 Å. The spins form alternating (001) layers, 2.8 to 3.0 Å apart.", "This is the lowest state found from 13 collinear starts. The list's distances and energies, per Mn or Co atom, are from rougher runs with fewer k-points, on one structure close to the final one. With the two compared states relaxed and with the full k-points, this state lies 17.1 meV per Mn or Co atom below parallel spins."]}}